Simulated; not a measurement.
{"formula": "CaZr(BO3)2", "space_group": "R-3", "property": "Seebeck coefficient against doping and temperature", "of": {"carriers": "holes"}, "method": {"name": "Boltzmann equation at a constant relaxation time, on HSE06's bands with spin–orbit coupling, as our own script fitted them to its levels and r²SCAN's", "program": "The DFT code and BoltzTraP2 26.3.1", "known_error": "In our only tests with gaps over 1 eV in r²SCAN, on three oxides and TiCoSb, whose gaps reach 2.2 eV, it fell short of all 14 measured coefficients, typically by a third."}, "notes": ["BoltzTraP2 interpolated the bands from 135 k-points that symmetry leaves distinct, and misses further points near the edges by about 1 meV.", "Each mass is that of one parabolic band with as many holes and the same conductivity or Seebeck coefficient.", "The values without an axis are for grains of all orientations side by side.", "While one sign of carrier conducts, the coefficient depends on how the relaxation time changes with energy, and not on its length. The second set of values has scattering in proportion to the density of states, which in doped crystals missed measurements by more, nearly always falling short, and sometimes had the wrong sign.", "Doping only moves the Fermi level in the static crystal's bands, which is crude at 10²¹ per cm³. Phonon drag and polarons are left out, and whether the crystal can be so doped or so heated isn't calculated.", "The remaining notes are on the crystal's structure and ground state.", "The gap in r²SCAN is typically 20 to 30% too narrow, by our tests."], "caution": "Some of these results are doubtful; see the notes after them.", "structure": {"cell": {"a": 4.938, "c": 16.123}, "sites": [["Ca", "3a", 0, 0, 0], ["Zr", "3b", 0, 0, 0.5], ["B", "6c", 0, 0, 0.2436], ["O", "18f", 0.0331, 0.2937, 0.2441]], "relaxed_in": "r²SCAN", "starting_structure": "a calculated one, made by putting other elements into a structure from the Materials Project or the Crystallography Open Database and relaxing it with the learned potential PET-OMat"}, "values": {"net_doping_per_cm3": [1e+18, 1e+19, 1e+20, 1e+21], "seebeck_coefficient_microvolt_per_K": {"300 K": [708, 510, 315, 145], "600 K": [796, 598, 400, 207], "900 K": [836, 638, 439, 243]}, "seebeck_coefficient_with_scattering_by_density_of_states_microvolt_per_K": {"300 K": [628, 430, 236, 73], "600 K": [734, 536, 339, 154], "900 K": [791, 593, 395, 203]}, "seebeck_coefficient_by_axis_microvolt_per_K": {"a": {"300 K": [713, 515, 321, 150], "600 K": [800, 602, 404, 210], "900 K": [836, 638, 440, 242]}, "c": {"300 K": [672, 474, 278, 101], "600 K": [764, 566, 368, 180], "900 K": [832, 634, 437, 246]}}, "conductivity_over_relaxation_time_1e18_per_ohm_m_s": {"300 K": [0.012, 0.12, 1.2, 10], "600 K": [0.0081, 0.081, 0.81, 7.4], "900 K": [0.0061, 0.061, 0.6, 5.7]}, "conductivity_over_relaxation_time_by_axis_1e18_per_ohm_m_s": {"a": {"300 K": [0.015, 0.15, 1.5, 14], "600 K": [0.011, 0.11, 1.1, 10], "900 K": [0.0083, 0.083, 0.83, 7.8]}, "c": {"300 K": [0.0047, 0.046, 0.44, 3.1], "600 K": [0.0024, 0.024, 0.23, 1.9], "900 K": [0.0016, 0.016, 0.16, 1.4]}}, "fermi_level_below_the_valence_band_top_eV": {"300 K": [-0.15, -0.09, -0.03, 0.05], "600 K": [-0.36, -0.24, -0.12, 0.0], "900 K": [-0.6, -0.42, -0.24, -0.06]}, "conductivity_mass_in_electron_masses": {"300 K": [2.4, 2.4, 2.4, 2.8], "600 K": [3.5, 3.5, 3.5, 3.8], "900 K": [4.6, 4.6, 4.7, 5.0]}, "seebeck_mass_in_electron_masses": {"300 K": [5.3, 5.3, 5.3, 5.8], "600 K": [5.2, 5.2, 5.2, 5.1], "900 K": [4.7, 4.7, 4.7, 4.6]}, "highest_power_factor_over_relaxation_time_1e10_W_per_m_K2_s": {"300 K": 21, "600 K": 32, "900 K": 33}, "doping_at_that_power_factor_per_cm3": {"300 K": 1e+21, "600 K": 1e+21, "900 K": 1e+21}, "seebeck_coefficient_at_that_power_factor_microvolt_per_K": {"300 K": 145, "600 K": 207, "900 K": 243}, "gap_of_these_bands_eV": 6.29}, "ground_state": {"method": "r²SCAN", "program": "dft", "energy_above_hull_meV_per_atom": 9, "magnetic_order": "none"}, "notes_on_the_results": {"notes": ["The bands are r²SCAN's, corrected by a fit to HSE06's own levels at 52 k-points. Near the edges the fit misses a point that is left out of it by about 2 meV, on average.", "The bands have a gap of 6.29 eV, against a gap of 5.05 eV in r²SCAN with spin–orbit coupling.", "Within 0.3 eV of their top, the valence bands have maxima at the zone-boundary point k = (0, 0.5, 1) (3 valleys), at a point near k = (0.68, −0.4, 0.26) (6 valleys, 0.25 eV lower) and at Γ (one valley, 0.27 eV lower). Here k is in the reciprocal axes of the conventional cell. Valleys with a barrier of under 15 meV between them count as one.", "The highest power factor is sought among the dopings of 10¹⁷ to 10²¹ per cm³ that give the coefficient the carriers' own sign, and leave the Fermi level within 0.5 eV of the gap. At 300, 600 and 900 K it is still rising at one of those limits."]}, "run_times": {"this_property": ["r²SCAN+SOC single point with band energies, 3 runs (10 atoms, 98 k-points): from 6 s (bands at 14 k-points) to 12 s (bands at 74 k-points) on 16 vCPUs (AMD EPYC), summing to 29 s.", "Gaussian-process model of a hybrid's correction to the bands, 3 runs: 1 s each on 4 vCPUs (Intel Xeon), summing to 3 s.", "HSE06+SOC single point with band energies, 2 runs (10 atoms, 4×4×4 k-mesh, light settings): 52 s (bands at 21 k-points) and 58 s (bands at 17 k-points) on 16 vCPUs (AMD EPYC).", "BoltzTraP2, band interpolation and Boltzmann transport (10 atoms, 11 bands, 135 irreducible k-points): 7 s on 4 vCPUs (Intel Xeon).", "BoltzTraP2, band interpolation and search for valleys (10 atoms, 11 bands, 135 irreducible k-points): 2 s on 4 vCPUs (Intel Xeon).", "Together these used 38 vCPU-minutes."]}}